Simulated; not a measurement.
{"material": "amorphous Ba₃₁Ti₁₀Te₅₉ oxide", "family": "optical oxide films and glasses", "design": {"base": "Te", "second": "Ti", "second_percent": 10, "third": "Ba", "third_percent": 31, "fourth": null, "fourth_percent": 0}, "nominal_atomic_percent": {"Ba": 11.52, "O": 62.83, "Te": 21.93, "Ti": 3.72}, "method": "One cell of this glass, which learned potentials quenched from the melt and DFT then relaxed. One cell's values scatter about the glass's. Springs kept the hot anions from pairing. So fast a quench leaves more disorder than a real glass has, and the composition may really crystallise or unmix. VASP then calculated the cells in r²SCAN+rVV10 at one k-point, without spin. A cell counts as relaxed if no force is over 0.15 eV/Å. A learned potential proposes how the ions follow a strain or a field, and directions in which it slides are pinned. That can leave one cell's modulus a fifth too high. The moduli are Voigt's averages, an upper bound. Neighbours are counted within 1.32 times the cation's usual distance to its three nearest anions, and their means are over the cations. The mean bond length averages each kind of bond's median. The formation energy is from the elements' crystals and molecules, whose runs had their own cutoff and k-meshes, with no correction. The electrons' responses are plain r²SCAN's. The spectrum is of independent electrons on a finer mesh, with the empty bands raised by HSE06's shift. Tauc's line is fitted where α is 30,000 to 200,000 per cm, and no gap is given where it ends well below the cells' lowest transitions. The index is at 633 nm, from ε∞ in a finite field, with that spectrum's dispersion.", "check_against_measurements": {"summary": "Against measurements on dense films and bulk glasses of oxides and oxynitrides, this method's mean error, and its root-mean-square error in a change, were: density 1% low and 5% (45 cases); Young's modulus 18% low and 21% (29 cases); index 1% high and 3% (34 cases); dielectric constant κ 3% low and 37% (76 cases); Tauc gap 13% low and 23% (31 cases, and 1 with no value). Over amorphous materials of all sorts, they were 1% high and 2% for 50 bond lengths, and 1% high and 13% for 53 coordination numbers. No formation energy or thermal conductivity was compared.", "properties": {"density": {"bar": "met", "least_change_taken_as_resolved": "12%"}, "Young's modulus": {"bar": "missed, with an error in a change of 21% (23% among films), against a bar of 11% and 64% for predicting no change", "least_change_taken_as_resolved": "26%"}, "refractive index": {"bar": "missed, with an error in a change of 4.1% among films, against a bar of 3.5% and 19% for predicting no change", "least_change_taken_as_resolved": "7%"}, "dielectric constant κ": {"bar": "missed, with an error in a change of 37% (45% among films), against a bar of 15% and 90% for predicting no change", "least_change_taken_as_resolved": "57%"}, "Tauc gap": {"bar": "missed, with an error in a change of 23%, against a bar of 9% and 39% for predicting no change", "least_change_taken_as_resolved": "26%"}, "mean bond length": {"bar": "missed, with an error in a change of 2.7% among films, against a bar of 2% and 22% for predicting no change", "least_change_taken_as_resolved": "4%"}, "mean coordination number": {"bar": "missed, with an error in a change of 13% (15% among films), against a bar of 10% and 69% for predicting no change", "least_change_taken_as_resolved": "17%"}}}, "atoms_in_the_cell": {"Ba": 11, "O": 63, "Te": 22, "Ti": 4}, "density_g_per_cm3": 5.159, "youngs_modulus_gpa": 35.103, "mean_coordination": 4.973, "mean_bond_length_angstrom": 2.308, "formation_energy_ev_per_atom": -1.933, "bulk_modulus_gpa": 29.334, "shear_modulus_gpa": 13.495, "failures": [], "structure_from_the_learned_potential": {"cubic_cell_side_angstrom": 12.042, "positions_angstrom": {"Ba": [[5.455, 8.123, 0.841], [2.301, 11.449, 7.455], [2.099, 7.583, 3.193], [6.913, 1.08, 1.526], [6.837, 6.568, 5.671], [8.875, 4.012, 3.346], [9.169, 7.989, 9.505], [5.709, 5.726, 9.31], [10.611, 1.457, 5.866], [11.62, 5.675, 5.918], [1.495, 1.731, 11.586]], "O": [[1.094, 9.292, 6.584], [2.776, 1.629, 9.089], [2.808, 9.834, 9.546], [2.909, 2.231, 6.354], [3.954, 0.687, 4.465], [2.028, 6.08, 5.343], [7.559, 10.378, 5.582], [9.998, 1.317, 3.191], [8.155, 5.604, 10.53], [11.132, 6.325, 10.454], [9.876, 3.813, 6.769], [4.252, 7.664, 5.065], [6.271, 3.182, 10.895], [0.612, 11.448, 10.335], [9.334, 11.645, 7.442], [6.594, 0.447, 10.923], [3.797, 4.446, 10.462], [1.751, 6.105, 9.833], [4.006, 6.157, 2.26], [10.948, 1.61, 11.473], [4.26, 1.551, 11.969], [4.491, 5.418, 6.756], [1.459, 4.005, 7.937], [8.704, 1.921, 10.022], [10.638, 9.647, 2.065], [10.803, 7.675, 7.323], [6.295, 8.346, 10.323], [6.61, 5.65, 3.064], [1.415, 9.662, 1.824], [5.436, 3.588, 1.551], [2.912, 4.04, 0.631], [12.041, 2.556, 1.661], [9.36, 6.348, 4.596], [10.038, 9.748, 11.29], [8.048, 7.232, 0.762], [4.855, 10.611, 6.29], [5.353, 10.891, 0.51], [5.775, 5.663, 11.979], [7.839, 1.252, 5.92], [11.45, 3.758, 4.133], [11.845, 0.482, 8.03], [7.475, 9.818, 8.321], [0.959, 0.601, 5.361], [2.742, 11.285, 11.922], [9.186, 11.901, 0.977], [7.266, 3.55, 8.294], [10.527, 4.847, 0.779], [3.787, 9.937, 3.608], [8.267, 6.065, 7.768], [2.048, 2.963, 3.595], [11.435, 8.328, 4.637], [6.584, 2.352, 3.668], [3.449, 7.143, 11.633], [9.121, 2.6, 0.936], [0.15, 3.778, 10.484], [5.946, 11.267, 3.515], [7.298, 4.068, 5.556], [1.015, 6.172, 0.572], [5.516, 7.885, 7.705], [2.003, 0.115, 2.984], [11.263, 6.687, 2.608], [11.196, 9.836, 8.686], [11.92, 11.977, 1.306]], "Te": [[0.433, 10.907, 2.756], [7.512, 11.531, 7.09], [9.986, 7.776, 3.528], [9.203, 10.014, 0.868], [4.961, 4.757, 3.019], [8.982, 4.428, 8.295], [7.616, 5.46, 0.291], [9.948, 3.168, 11.316], [3.308, 6.863, 6.498], [3.144, 3.12, 8.028], [1.688, 9.968, 11.005], [10.894, 11.614, 9.325], [6.862, 1.946, 9.613], [6.388, 2.462, 5.509], [3.992, 11.694, 2.862], [11.292, 9.336, 6.633], [4.66, 11.874, 11.133], [0.235, 5.176, 9.255], [11.223, 6.577, 0.403], [0.65, 3.928, 2.747], [5.677, 9.325, 8.859], [5.62, 9.818, 4.799]], "Ti": [[4.503, 3.528, 11.937], [2.59, 5.69, 11.505], [2.271, 1.509, 4.723], [10.512, 1.218, 1.563]]}}, "structure_relaxed_by_dft": {"cubic_cell_side_angstrom": 12.11, "positions_angstrom": {"Ba": [[5.438, 8.177, 0.757], [2.334, 11.492, 7.49], [2.167, 7.589, 3.13], [6.981, 1.085, 1.575], [6.924, 6.554, 5.659], [8.96, 4.017, 3.371], [9.204, 8.027, 9.542], [5.74, 5.701, 9.272], [10.645, 1.456, 5.918], [11.716, 5.712, 5.96], [1.515, 1.791, 11.641]], "O": [[1.07, 9.363, 6.657], [2.751, 1.665, 9.115], [2.79, 9.943, 9.634], [2.856, 2.273, 6.391], [3.94, 0.642, 4.602], [2.068, 6.148, 5.332], [7.587, 10.411, 5.625], [10.106, 1.33, 3.22], [8.14, 5.658, 10.569], [11.166, 6.336, 10.537], [9.968, 3.842, 6.826], [4.308, 7.719, 5.058], [6.259, 3.241, 10.851], [0.579, 11.53, 10.401], [9.342, 11.707, 7.5], [6.615, 0.533, 11.051], [3.784, 4.52, 10.491], [1.709, 6.151, 9.891], [4.152, 6.192, 2.295], [11.022, 1.64, 11.564], [4.271, 1.62, 12.008], [4.522, 5.447, 6.705], [1.439, 4.049, 7.995], [8.738, 1.969, 10.173], [10.718, 9.725, 2.056], [10.869, 7.725, 7.369], [6.252, 8.366, 10.313], [6.71, 5.567, 3.092], [1.443, 9.723, 1.858], [5.477, 3.582, 1.553], [2.969, 4.135, 0.627], [12.1, 2.626, 1.662], [9.461, 6.369, 4.583], [10.093, 9.821, 11.352], [7.951, 7.241, 0.732], [4.897, 10.563, 6.324], [5.347, 11.024, 0.541], [5.74, 5.594, 11.992], [7.885, 1.22, 5.919], [11.55, 3.781, 4.165], [11.904, 0.429, 8.057], [7.477, 9.881, 8.367], [0.923, 0.611, 5.395], [2.733, 11.414, 11.973], [9.28, 11.972, 1.002], [7.357, 3.524, 8.321], [10.533, 4.907, 0.807], [3.849, 10.014, 3.639], [8.334, 6.058, 7.791], [2.033, 2.914, 3.585], [11.485, 8.366, 4.69], [6.597, 2.35, 3.716], [3.393, 7.196, 11.77], [9.196, 2.599, 0.967], [0.163, 3.827, 10.556], [5.97, 11.379, 3.62], [7.395, 4.034, 5.59], [0.976, 6.142, 0.566], [5.63, 7.887, 7.684], [2.041, 0.062, 3.064], [11.372, 6.757, 2.622], [11.233, 9.897, 8.737], [12.04, 12.068, 1.367]], "Te": [[0.47, 10.964, 2.79], [7.536, 11.574, 7.116], [10.089, 7.807, 3.548], [9.291, 10.096, 0.872], [5.037, 4.74, 3.028], [9.043, 4.433, 8.339], [7.598, 5.47, 0.245], [10.001, 3.174, 11.423], [3.367, 6.905, 6.474], [3.107, 3.15, 8.058], [1.684, 10.089, 11.091], [10.961, 11.668, 9.375], [6.925, 1.943, 9.685], [6.454, 2.45, 5.557], [4.049, 11.796, 2.964], [11.343, 9.39, 6.69], [4.686, 12.01, 11.225], [0.207, 5.216, 9.331], [11.277, 6.594, 0.409], [0.673, 3.946, 2.784], [5.684, 9.336, 8.829], [5.666, 9.847, 4.809]], "Ti": [[4.565, 3.645, 11.972], [2.578, 5.72, 11.549], [2.251, 1.498, 4.77], [10.615, 1.227, 1.59]]}}, "run_times": ["melt and quench on the learned potential PET-MAD-S 1.6 (with VASP's single points, to correct its pressure), 6 runs (99 to 102 atoms): 8,649 to 14,675 s each on 4 vCPUs (AMD EPYC).", "r²SCAN+rVV10 relaxation in VASP, 6 runs (99 to 102 atoms): 919 to 5,905 s each on 16 vCPUs (AMD EPYC).", "r²SCAN response to a field in VASP, 4 runs (99 to 102 atoms): 1,152 to 5,127 s each on 16 vCPUs (AMD EPYC, Intel Xeon).", "r²SCAN+rVV10 force constants in VASP, 4 runs (99 to 102 atoms): 709 to 1,242 s each on 16 vCPUs (AMD EPYC).", "r²SCAN+rVV10 elastic constants in VASP, 6 runs (99 to 102 atoms): 1,298 to 2,225 s each on 16 vCPUs (AMD EPYC).", "HSE06 levels in VASP, 4 runs (99 to 102 atoms): 266 to 630 s each on 16 vCPUs (AMD EPYC).", "r²SCAN optical spectrum in VASP, 4 runs (99 to 102 atoms): 615 to 1,437 s each on 16 vCPUs (AMD EPYC, Intel Xeon)."]}